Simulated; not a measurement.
{"formula": "HfZr3Se8", "space_group": "R-3m", "property": "dielectric response", "method": {"name": "r²SCAN perturbation theory for the field, and r²SCAN+rVV10 finite displacements for the vibrations, at 0 K", "program": "dft"}, "notes": ["In our tests on crystals that have gaps under 1.5 eV and no Pb or Bi, the electronic permittivity was up to 40% off.", "The indices and the reflectance, at normal incidence, hold well below the gap and above the vibrations, and the polarisability is by Clausius and Mossotti's relation. A single permittivity is a mean over directions, and the single index and the reflectance follow from the mean electronic permittivity. The principal indices are listed lowest first, and the birefringence is their spread.", "Tensors have x along a and y in the plane of a and b, and a Born tensor is that of the atom at its site's listed position, with a row for each direction of the field. An element's sites are numbered in the structure's order.", "The listed frequencies are harmonic, at Γ and transverse, with each degenerate set given once. Stability away from Γ wasn't calculated.", "The values leave out spin–orbit coupling.", "The remaining notes are on the crystal's structure and ground state.", "With spin–orbit coupling a gap in r²SCAN+rVV10 is usually too narrow, so it needn't be nearer the real one than the gap without."], "caution": "Some of these results are doubtful; see the notes after them.", "structure": {"cell": {"a": 7.564, "c": 19.052}, "sites": [["Hf", "3a", 0, 0, 0], ["Zr", "9e", 0.5, 0, 0], ["Se", "6c", 0, 0, 0.251], ["Se", "18h", 0.1653, 0.8347, 0.082]], "relaxed_in": "r²SCAN+rVV10", "starting_structure": "a calculated one from the Alexandria database"}, "values": {"static_permittivity": 37.9, "electronic_permittivity": 9.83, "ionic_permittivity": 28.1, "refractive_index": 3.14, "principal_refractive_indices": [2.333, 3.467, 3.467], "birefringence": 1.134, "reflectance_below_the_gap": 0.267, "electronic_polarisability_Å3_per_formula_unit": 56.1, "static_permittivity_tensor": [[53.8, 0, 0], [0, 53.8, 0], [0, 0, 6.01]], "electronic_permittivity_tensor": [[12.0, 0, 0], [0, 12.0, 0], [0, 0, 5.44]], "born_charges_e": [{"site": "Hf", "mean": 5.04, "tensor": [[6.72, 0, 0], [0, 6.72, 0], [0, 0, 1.66]]}, {"site": "Zr", "mean": 5.46, "tensor": [[7.21, 0, 0], [0, 7.31, -0.04], [0, -0.02, 1.86]]}, {"site": "Se1", "mean": -2.73, "tensor": [[-3.63, 0, 0], [0, -3.63, 0], [0, 0, -0.93]]}, {"site": "Se2", "mean": -2.66, "tensor": [[-3.51, -0.05, 0.01], [-0.05, -3.57, 0], [0.02, -0.01, -0.9]]}], "infrared_active_frequencies_cm-1": [54, 59, 82, 110, 116, 128, 131, 169, 177, 243, 243, 261], "permittivity_that_each_adds": [0.0, 0.11, 0.17, 27.0, 0.12, 0.37, 0.0, 0.0, 0.0, 0.17, 0.11, 0.01], "other_optical_frequencies_cm-1": [87, 121, 145, 145, 149, 166, 166, 195, 196, 197], "highest_polar_longitudinal_frequency_cm-1": 263}, "ground_state": {"method": "r²SCAN+rVV10", "program": "dft", "energy_above_hull_meV_per_atom": 10, "magnetic_order": "none"}, "notes_on_the_results": {"notes": ["The least direct gap is only 0.55 eV in r²SCAN+rVV10, whose gaps are usually too narrow, so the electronic permittivity and the figures that grow with it may be too large. In our tests r²SCAN's ε∞ was 7% above measurement in GaAs, but 29% in Cu₂O, whose band edge has d states.", "Of the 28.1 that the ions add to the mean permittivity, 27.0 comes from the vibration at 110 cm⁻¹ (kinetic energy 50% Zr, 39% Se and 11% Hf). The lowest vibration that adds 0.1 or more is at 59 cm⁻¹ (64% Zr and 36% Se), and adds 0.11. The polar vibrations' mean frequency, weighted by what each adds and taken over inverse squares, is 110 cm⁻¹.", "The lowest optical vibration's kinetic energy is 55% Hf, 27% Se and 18% Zr, and the highest one's 79% Zr and 20% Se.", "The structure's symmetry forbids piezoelectricity.", "The remaining notes are on the crystal's structure and ground state.", "The crystal's relaxation began in space group C2/m with 12 atoms in the primitive cell, and ended within 0.03 Å of the higher symmetry of space group R-3m.", "At its size, the gap in r²SCAN+rVV10 is typically 20 to 40% too narrow, by our tests, and can be under half the real one."], "on_the_method": {"known_error": "In our tests against measurements, in r²SCAN, electronic permittivities over 5, in transition metals' compounds, were typically 16% too high (12 crystals), and static ones from 20 to 40 were 16% off (20, mostly measured at room temperature)."}}, "run_times": {"this_property": ["r²SCAN+rVV10 finite-difference Γ-point phonons with their ground state (12 atoms, 5×5×5 k-mesh): 5.4 min on 16 vCPUs (Intel Xeon).", "r²SCAN DFPT permittivity and Born charges with their ground state (12 atoms, 5×5×5 k-mesh, 7×7×7 k-mesh for the density and further k-points of its own for the field's response): 11 min on 16 vCPUs (Intel Xeon).", "Together these used 4.3 vCPU-hours."]}}